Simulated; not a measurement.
{"formula": "LaZn7Al5", "space_group": "Imm2", "property": "relaxed structure and formation energy", "method": {"name": "r²SCAN", "program": "dft", "known_error": "On alloys and other crystals with few anions or none in our tests, it missed measured formation enthalpies by 0.05 eV per atom and volumes by 1.5% on average. Its competing phases and elements may have used any of our builds. Put on one zero, their energies agreed within 0.13 meV per atom in nine of ten, but about one magnetic run in fifty ended in another state."}, "notes": ["A learned potential took the relaxation's first steps, and DFT finished it. No distortion of lower symmetry was looked for, except any that an order of spins or orbitals brings, so the crystal may be unstable against one.", "The hull is built from a list of measured and predicted phases of these elements, in the same method. Most of those were relaxed by a learned potential and then loosely by DFT, which in a few left the potential's cell as it was.", "The states at the Fermi level are averaged over about 0.1 eV.", "A label such as Zn1 counts that element's sites, in the structure's order.", "The formation energy is relative to double hcp La, hcp Zn and fcc Al.", "Our list of phases has no other structure of this formula, so none was compared."], "values": {"formation_energy_eV_per_atom": -0.162, "energy_above_hull_meV_per_atom": 66, "cohesive_energy_eV_per_atom": 2.64, "band_gap_eV": 0.0, "states_at_fermi_level_per_eV_per_atom": 0.33, "unenhanced_sommerfeld_coefficient_mJ_per_K2_per_mol_of_atoms": 0.78, "density_g_per_cm3": 5.55, "volume_Å3_per_atom": 16.84, "magnetic_order": "none", "dimensions_of_bonding": 3, "is_polar": true, "nearest_neighbours_Å": {"Zn–Zn": 2.53, "Zn–Al": 2.6, "Al–Al": 2.68, "La–Zn": 3.11}, "neighbours": {"La": "10 Zn at 3.11 to 3.41 Å and 10 Al (2 at 3.40 and 8 at 3.43 Å)", "Zn1": "3 Zn (1 at 2.53 and 2 at 2.79 Å), 6 Al (4 at 2.82 and 2 at 3.02 Å) and 1 La at 3.11 Å", "Zn2": "5 Zn (1 at 2.53, 2 at 2.78 and 2 at 3.05 Å), 4 Al at 2.76 Å and 1 La at 3.17 Å", "Zn3": "4 Al at 2.60 Å, 6 Zn (2 at 2.74, 2 at 2.82 and 2 at 3.05 Å) and 2 La at 3.39 Å", "Zn4": "5 Al (4 at 2.62 and 1 at 2.78 Å), 5 Zn at 2.74 to 3.04 Å and 2 La at 3.41 Å [distorted icosahedron]", "Zn5": "4 Zn (1 at 2.54, 1 at 2.82 and 2 at 3.04 Å), 5 Al (1 at 2.73, 2 at 2.76 and 2 at 2.79 Å) and 1 La at 3.18 Å", "Al1": "4 Al at 2.68 Å, 6 Zn (2 at 2.73, 2 at 2.78 and 2 at 3.02 Å) and 2 La at 3.40 Å", "Al2": "7 Zn at 2.60 to 2.82 Å, 3 Al (1 at 2.68, 1 at 2.76 and 1 at 2.81 Å) and 2 La at 3.43 Å [icosahedron]"}, "lowest_mixture_of_other_formulas": [{"formula": "LaZn13", "space_group": "Fm-3c", "share_of_atoms": 0.489, "formation_energy_eV_per_atom": -0.249, "structure_is_from": "the Materials Project"}, {"formula": "Al", "share_of_atoms": 0.301}, {"formula": "LaZn2Al2", "space_group": "I4/mmm", "share_of_atoms": 0.21, "formation_energy_eV_per_atom": -0.507, "structure_is_from": "the Materials Project"}], "energy_above_that_mixture_meV_per_atom": 66}, "structure": {"cell": {"a": 5.575, "b": 8.909, "c": 8.814}, "sites": [["La", "2a", 0, 0, 0], ["Zn", "2a", 0, 0, 0.3532], ["Zn", "2a", 0, 0, 0.6401], ["Zn", "2b", 0, 0.5, 0.2815], ["Zn", "4d", 0, 0.2791, 0.4979], ["Zn", "4d", 0, 0.3572, 0.9954], ["Al", "2b", 0, 0.5, 0.7211], ["Al", "8e", 0.2479, 0.2548, 0.2464]], "relaxed_in": "r²SCAN", "before_relaxation": {"source": "a calculated one from the Alexandria database", "space_group": "Imm2", "cell": {"a": 5.593, "b": 9.065, "c": 8.899}, "sites": [["La", "2a", 0, 0, 0], ["Zn", "2a", 0, 0, 0.3529], ["Zn", "2a", 0, 0, 0.6413], ["Zn", "2b", 0, 0.5, 0.2796], ["Zn", "4d", 0, 0.2834, 0.4976], ["Zn", "4d", 0, 0.3561, 0.9952], ["Al", "2b", 0, 0.5, 0.72], ["Al", "8e", 0.2483, 0.254, 0.2463]]}}, "notes_on_the_results": {"notes": ["No lower state came from starting with parallel spins."]}, "run_times": {"relaxation_and_ground_state": ["The learned potential PET-MAD, first guess at the structure, which DFT may not use (13 atoms): 10 s on 4 vCPUs (AMD EPYC).", "r²SCAN single point, 4 runs (13 atoms): from 13 s (160 k-points, light settings) to 24 s (160 k-points, spin-polarised, light settings) on 4 vCPUs (AMD EPYC), summing to 74 s.", "r²SCAN single point (13 atoms, 384 k-points): 12 s on 16 vCPUs (AMD EPYC).", "r²SCAN relaxation, 2 runs (13 atoms): 12 s (180 k-points, 5 steps) and 16 s (384 k-points, 4 steps) on 16 vCPUs (AMD EPYC).", "r²SCAN single point with band energies (13 atoms, 256 k-points, bands at 195 k-points): 15 s on 16 vCPUs (AMD EPYC).", "Together these used 20 vCPU-minutes."]}}